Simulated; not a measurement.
{"material": "amorphous Si₆₇B₁₉Al₈Ca₆ oxide", "nominal_atomic_percent": {"Al": 2.85, "B": 6.77, "Ca": 2.14, "O": 64.35, "Si": 23.89}, "how_its_cells_were_made": "The learned potential PET-MAD-S 1.6 cooled 6 melts of about 100 atoms (starting temperature 4000 to 4400 K) at 110 to 120 K/ps, with its pressure corrected to DFT's, to 45% of their starting temperature, and then to 300 K in a few ps. VASP, in r²SCAN+rVV10 without spin, then relaxed each glass's atoms and volume at 0 K. Springs kept the hot anions from pairing. So fast a quench leaves more disorder than a real glass has, and the composition may really crystallise or unmix.", "cell": "Number 3 of 6. One cell's values scatter about the glass's.", "atoms_in_the_cell": {"Al": 3, "B": 7, "Ca": 2, "O": 65, "Si": 24}, "structure": {"method": "A learned potential's quench, last relaxed in r²SCAN+rVV10 by our DFT code.", "cubic_cell_side_angstrom": 11.331, "positions_angstrom": {"Al": [[6.5, 3.7, 3.5], [7.68, 10.82, 8.32], [10.79, 10.17, 8.26]], "B": [[10.89, 10.84, 1.12], [2.4, 3.17, 2.82], [2.89, 7.34, 0.04], [8.74, 9.15, 10.11], [8.38, 10.94, 4.7], [8.49, 10.68, 0.72], [4.07, 8.51, 6.57]], "Ca": [[9.94, 5.19, 3.19], [8.8, 2.18, 1.79]], "O": [[9.93, 4.13, 1.23], [8.88, 9.74, 4.34], [8.94, 2.77, 10.69], [6.57, 10.69, 9.62], [9.4, 7.28, 5.36], [9.11, 0.68, 4.87], [9.55, 11.09, 1.49], [2.81, 8.29, 6.14], [8.66, 7.86, 9.76], [4.8, 9.55, 6.01], [5.54, 7.26, 2.94], [1.94, 2.67, 1.62], [4.56, 4.61, 0.41], [4.7, 7.71, 7.51], [2.91, 7.16, 2.78], [11.06, 2.29, 5.9], [11.12, 0.36, 7.61], [2.81, 0.19, 1.55], [7.31, 9.67, 7.12], [5.28, 0.33, 2.73], [2.56, 2.28, 3.86], [7.49, 0.27, 0.67], [6.82, 6.05, 1.14], [4.17, 7.46, 0.56], [4.5, 1.0, 5.1], [0.5, 6.98, 6.17], [2.45, 6.11, 10.98], [7.8, 0.99, 7.53], [7.4, 5.23, 3.57], [2.57, 5.91, 5.01], [5.04, 5.22, 6.88], [11.26, 9.66, 0.61], [2.11, 8.44, 11.25], [1.19, 2.47, 8.22], [9.7, 2.95, 3.68], [6.85, 2.01, 3.89], [11.12, 7.44, 10.39], [0.29, 0.63, 1.31], [8.24, 7.52, 2.97], [4.48, 5.73, 9.39], [3.49, 3.14, 6.25], [9.16, 10.17, 9.2], [9.6, 5.33, 10.17], [2.69, 4.48, 2.87], [7.77, 3.42, 8.45], [4.94, 11.23, 0.22], [6.02, 2.79, 6.65], [0.54, 6.03, 3.24], [0.16, 3.51, 10.41], [10.42, 9.07, 7.0], [6.9, 8.25, 5.04], [6.87, 4.42, 10.57], [8.56, 3.02, 6.01], [5.15, 4.05, 4.48], [2.77, 3.75, 9.9], [6.85, 10.94, 4.86], [1.99, 1.03, 6.14], [8.47, 9.5, 0.07], [10.04, 6.62, 7.96], [0.64, 9.7, 9.41], [6.55, 3.49, 1.73], [4.24, 9.42, 2.22], [1.8, 1.46, 10.66], [6.44, 1.88, 10.31], [2.62, 6.13, 7.59]], "Si": [[10.41, 7.52, 6.66], [5.79, 0.84, 4.15], [4.3, 10.92, 1.67], [6.16, 4.65, 0.65], [0.63, 8.8, 10.72], [7.53, 2.52, 7.14], [4.93, 3.84, 6.05], [0.67, 1.52, 6.99], [4.22, 7.81, 2.15], [7.5, 3.08, 9.98], [1.46, 2.8, 9.77], [9.65, 2.25, 5.1], [4.22, 6.18, 7.87], [6.95, 6.52, 2.68], [2.09, 5.89, 3.44], [6.39, 9.53, 5.87], [2.07, 6.82, 6.22], [3.11, 1.87, 5.33], [1.76, 1.23, 0.93], [9.88, 6.78, 9.56], [3.56, 5.01, 10.52], [6.3, 0.34, 10.82], [8.41, 8.18, 4.46], [10.07, 4.01, 10.98]]}}, "density": {"method": "The volume that VASP's r²SCAN+rVV10 gave after the learned potential's quench.", "known_error": "It was 4% from the measured density (root mean square) in 45 oxide glasses and dense films.", "g_per_cm3": 2.23}, "thermal_conductivity": {"method": "Calculated by the harmonic theory of Allen and Feldman, in r²SCAN+rVV10 without spin, by our plane-wave PAW DFT code. That relaxed the cell's atoms again at its volume, to 0.003 eV/Å, and found its force constants by perturbation theory, at 500 eV and Γ. They were interpolated to 4×4×4 wavevectors, with the long-ranged forces of the Born charges. A mode's diffusivity sums its couplings to the others by the heat flux, and we gave that sum's delta function a Gaussian's standard deviation of 1.5 meV, which is four spacings of the lower half of the modes. The modes have Bose–Einstein statistics, and the structure is frozen at every temperature. Anharmonicity, the long free paths of sound waves, any electrons' heat and a film's interfaces are left out.", "known_error": "It usually reads low, and it failed its check on films. For about 55 bulk oxide glasses at room temperature, it gave a median 0.8 of the measured value, and 0.65 to 1.1 for eight in ten. About a quarter of those were measured as diffusivities, which we multiplied by our own heat capacities. For 19 oxide and nitride films the median was 0.8 too, but that range was 0.5 to 1.6, and it predicted the changes between one laboratory's films no better than assuming none. In–Zn and In–Ga–Zn oxides read 0.45 to 0.75, and no oxide of Hf or Zr could be checked. Other temperatures are nearly unchecked, and the cold values can be much lower still, as Si₃N₄'s was at 100 K.", "at_300_k_w_per_m_k": 0.831, "along_x_y_and_z_at_300_k_w_per_m_k": [0.869, 0.835, 0.787], "by_temperature_w_per_m_k": {"100 K": 0.422, "150 K": 0.579, "200 K": 0.689, "250 K": 0.77, "300 K": 0.831, "400 K": 0.915, "500 K": 0.968, "600 K": 1.0}}, "dielectric_response": {"method": "Perturbation theory in r²SCAN+rVV10 by our DFT code, on a shifted 2×2×2 mesh, with the ions' part from the harmonic modes at Γ. One soft mode can dominate that part in a cell.", "known_error": "These weren't themselves checked against measurements. In 356 oxide cells both constants were a median 2% above those of a method in VASP, whose static constant erred by about 25% against measured oxides. That one was 1.6 to 1.8 times too high for five of nine films with much La or Zr, and only 0.4 to 0.6 of the four highest measured constants, those of Nb₂O₅, SrTa₂O₆, LaLuO₃ and a bismuth borate.", "electronic_dielectric_constant": 2.2, "static_dielectric_constant": 4.18, "mean_born_charges_e": {"Al": 2.57, "B": 2.18, "Ca": 2.29, "O": -1.61, "Si": 3.22}}, "run_times": ["r²SCAN+rVV10 relaxation, perturbation theory with a field and Allen–Feldman sums in our DFT code (101 atoms): 433 s on 16 vCPUs (AMD EPYC)."]}